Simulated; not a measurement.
{"formula": "HfZrPd", "space_group": "P4/mmm", "property": "orbital make-up of the electronic states", "method": {"name": "r²SCAN, with Löwdin's projections of the states", "program": "our DFT code", "known_error": "In our tests on 61 crystals, our DFT code and VASP agreed within 0.05 eV on a centre and 1 point on a share nine times in ten, but another choice of orbitals often changes a share by 10 to 60% of itself, and typically moves a centre by 0.1 eV, or by 0.3 for an early metal's d and 0.7 for a metal's p."}, "notes": ["Our DFT code projects the states on free atoms' orbitals, made orthogonal by Löwdin's method, and our own script averages over energy, so counts and shares are approximate.", "A shell's centre is the mean energy of the middle 80% of its filled states, over all its element's atoms, and its marks are the means around their 10% and 90% points. Its count includes its share of the bonds, so a formally empty shell has one too.", "Energies are from the Fermi level, and states are counted down to −12 eV, or −17 for Hf 5d and Zr 4d. A shell may have gaps between its marks, so its centre is a mean and needn't be a level. Weight in a distant band can pull a mark far out, and the centre too.", "Densities of states are of both spins, and are converged to about 5%, except beside narrow peaks and in dips. Those at the Fermi level are averaged over about 0.1 eV, so beside a steep edge they take in its tail.", "The rest of the states lies in shells that aren't named, such as most elements' outer s, or in no orbital, as between the atoms. Most metals' empty p shells aren't projected on, so their neighbours' counts and shares take in part of that weight.", "These states are calculated without spin–orbit coupling, which would split Hf 5d."], "values": {"filled_shells": {"Hf 5d": {"electrons_per_atom": 3.0, "centre_eV": -1.86, "lower_mark_eV": -4.5, "upper_mark_eV": -0.4}, "Zr 4d": {"electrons_per_atom": 3.1, "centre_eV": -1.74, "lower_mark_eV": -4.2, "upper_mark_eV": -0.4}, "Pd 4d": {"electrons_per_atom": 9.2, "centre_eV": -3.87, "lower_mark_eV": -4.7, "upper_mark_eV": -2.3}}, "states_at_the_fermi_level_per_eV_per_atom": 0.57, "mean_states_per_eV_per_atom_in_ranges_from_the_fermi_level": {"−1.5 to 0 eV": 0.98, "−0.3 to 0 eV": 0.67, "0 to 0.3 eV": 0.65, "0 to 1.5 eV": 0.86}, "shares_at_the_fermi_level_percent": {"Zr 4d": 37, "Hf 5d": 33, "Pd 4d": 12, "the rest": 18}, "states_at_the_fermi_level_per_eV_per_atom_of_its_element": {"Hf 5d": 0.57, "Zr 4d": 0.63, "Pd 4d": 0.21}}, "structure": {"cell": {"a": 3.305, "c": 10.788}, "sites": [["Hf", "2g", 0, 0, 0.3449], ["Zr", "2h", 0.5, 0.5, 0.1596], ["Pd", "1a", 0, 0, 0], ["Pd", "1d", 0.5, 0.5, 0.5]], "relaxed_in": "r²SCAN", "starting_structure": "a calculated one from the Open Quantum Materials Database"}, "ground_state": {"method": "r²SCAN", "program": "our DFT code", "energy_above_hull_meV_per_atom": 0, "magnetic_order": "none"}, "notes_on_the_results": {"notes": ["Within 1.5 eV of the Fermi level the density of states, per eV and atom and averaged over about 0.1 eV, is highest (2.03) at −0.95 eV. It stays above half of that from −1.13 to −0.68 eV. Within 1.5 eV of the Fermi level it is lowest (0.43) at +0.50 eV."]}, "run_times": {"this_property": ["Our DFT code, r²SCAN single point with density of states (6 atoms, 484 k-points, 2,400-point k-mesh for the density of states): 79 s on 4 vCPUs (Intel Xeon)."]}}